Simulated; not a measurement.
{"formula": "PrCo2Si2", "space_group": "I4/mmm", "property": "plasma frequency and Fermi velocity", "method": {"name": "r²SCAN", "program": "Our DFT code and BoltzTraP2 26.3.1", "known_error": "In our tests on 28 metals, its plasma frequencies missed the measured ones by 13% in the median and were mostly too high, most of all in the magnets Fe and FeSn, at 1.7 and 2.6 times the measured."}, "notes": ["BoltzTraP2 interpolated the bands from 4056 irreducible k-points. The sums over the Fermi surface are at 300 K, without spin–orbit coupling, averaged over magnetic domains. The plasma frequency is Drude's, unscreened. All electrons are taken to have one mean free path λ, which isn't calculated. Correlations that make electrons heavier are left out.", "These are the figures of the magnetic order that is given, and can change much with that order.", "The remaining notes are on the crystal's structure and ground state.", "Pr is calculated as trivalent, with its 4f electrons held in the core, so their moment and levels are left out. Its PAW file is pslibrary's, regenerated with an added f projector that was set by agreement with VASP.", "r²SCAN can give a metal moments that are too large, or that the real one lacks, and can choose the wrong order."], "caution": "The crystal's structure or ground state is in some doubt; see the notes after the results.", "values": {"plasma_frequency_eV": 3.79, "rms_fermi_velocity_1e5_m_per_s": 4.19, "resistivity_times_mean_free_path_1e-16_ohm_m2": 15.0, "lowest_plasma_frequency_eV": 3.38, "highest_plasma_frequency_eV": 4.49, "resistivity_times_mean_free_path_along_best_axis_1e-16_ohm_m2": 11.5, "resistivity_times_mean_free_path_along_worst_axis_1e-16_ohm_m2": 17.8}, "structure": {"cell": {"a": 3.993, "c": 9.862}, "sites": [["Pr", "2a", 0, 0, 0], ["Co", "4d", 0, 0.5, 0.25], ["Si", "4e", 0, 0, 0.3621]], "relaxed_in": "r²SCAN", "starting_structure": "a calculated one from the Materials Project"}, "ground_state": {"method": "r²SCAN", "program": "our DFT code", "energy_above_hull_meV_per_atom": 0, "magnetic_order_without_4f_moments": "antiferromagnetic"}, "notes_on_the_results": {"notes": ["The plasma frequency is 3.38 eV in the ab plane and 4.49 along c, with a root mean square of 3.79. On their own k-mesh, these sums have 0.49 states per eV and atom at the Fermi level.", "The resistivity times λ is 17.8 × 10⁻¹⁶ Ω m² in the ab plane and 11.5 along c, with a harmonic mean of 15.0.", "The remaining notes are on the crystal's structure and ground state.", "In its magnetic order, a distortion strains the crystal by up to 1.1%, which is averaged out in the structure that is given."]}, "run_times": {"this_property": ["Our DFT code, r²SCAN single point with band energies, 16 runs (10 atoms, 560 k-points, spin-polarised): from 11 s (bands at 98 k-points) to 53 s (bands at 676 k-points) on 16 vCPUs (AMD EPYC), summing to 8.3 min.", "BoltzTraP2, band interpolation and Boltzmann transport, 4 runs (10 atoms, 12 bands): from 4 s (98 irreducible k-points) to 12 s (1,467 irreducible k-points) on 4 vCPUs (AMD EPYC), summing to 26 s.", "BoltzTraP2, band interpolation and Boltzmann transport (10 atoms, 12 bands, 4,056 irreducible k-points): 97 s on 32 vCPUs (AMD EPYC).", "Together these used 3.1 vCPU-hours."]}}